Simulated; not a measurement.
{"formula": "Ag2BiO3", "space_group": "Pnn2", "property": "point defect", "of": {"defect": "Ag vacancy", "site": ["Ag", "4c", 0.0278, 0.2532, 0]}, "method": {"name": "r²SCAN supercell at one k-point, searched from several starting structures in PBEsol, corrected for its size, and set against HSE06's band edges", "program": "VASP 6.6.1, with our DFT code for the band edges and the permittivity, and pydefect 0.10.1 for the correction"}, "notes": ["Only the nearest neighbours are listed, so longer bonds may be left out.", "The remaining notes are on the crystal's structure and ground state.", "r²SCAN puts Cu's and Ag's filled d levels too high, so such a compound's gap is typically 0.8 to 1.5 eV too narrow, and can close."], "caution": "Some of these results are doubtful; see the notes after them.", "structure": {"cell": {"a": 6.041, "b": 6.302, "c": 9.595}, "sites": [["Ag", "4c", 0.0278, 0.2532, 0], ["Ag", "4c", 0.2467, 0.0011, 0.2569], ["Bi", "2a", 0, 0, 0.6459], ["Bi", "2b", 0, 0.5, 0.3554], ["O", "4c", 0.1085, 0.7139, 0.5075], ["O", "4c", 0.1738, 0.6844, 0.1968], ["O", "4c", 0.1969, 0.8214, 0.8186]], "relaxed_in": "r²SCAN", "starting_structure": "a measured one from the Crystallography Open Database"}, "values": {"host_band_gap_eV": 1.58, "stable_charges": [0, -1], "transition_levels": [{"charges": "0/-1", "above_valence_band_eV": 0.04, "below_conduction_band_eV": 1.55, "kind": "shallow acceptor"}], "formation_energy_with_fermi_level_at_valence_band_top_eV": {"+1": 2.09, "0": 1.36, "-1": 1.4}, "formation_energy_with_fermi_level_in_mid_gap_eV": 0.61, "growth_for_these_energies": {"chemical_potentials_from_elements_at_0_K_eV": {"Ag": -0.15}, "in_equilibrium_with": ["solid Bi₄O₇ from the Materials Project", "solid Ag₂₅Bi₃O₁₈ from the Materials Project"]}}, "ground_state": {"method": "r²SCAN", "program": "our DFT code", "energy_above_hull_meV_per_atom": 0, "magnetic_order": "none"}, "notes_on_the_results": {"notes": ["Charges from +3 to −1 were calculated, in a supercell of 96 atoms whose images lie 12.1 Å apart. There, at one mean-value k-point, away from Γ, VASP relaxed 15 defect structures with PBEsol, and then, with r²SCAN, the best at each charge that the defect held. A relaxation stops, often at its first step in the second functional, once it is predicted to gain under 4 meV more in the first or 8 meV in the second, and that gain is counted. One that runs out of steps may have up to 50 meV left. The size correction (after Kumagai and Oba) uses a static permittivity of 20 to 23 by axis. Of two sites it is on the one that is lowest at a charge of +1, by 0.06 eV in PBEsol. Its other charges were started only there, and on another site its levels may differ.", "Aligned by the mean electrostatic potential, HSE06's valence-band top lies 0.46 eV below r²SCAN's, and its conduction-band bottom 0.18 eV above r²SCAN's, whose gap is 0.94 eV with the supercell's settings. These values leave out spin–orbit coupling, which narrows the ground state's gap by 0.04 eV. Unless it is said below, a deep level stays put while those edges move, so its depth changes by that edge's shift.", "The level (0/−1) is shallow: no deeper state of its hole was found by a search that began in PBEsol, and a hydrogen-like model with a calculated band mass of 1.2 free-electron masses binds it by roughly 0.037 eV. No positive state was found to be stable in the gap (though the crossing (+1/−1) lies only 0.35 eV inside the valence band).", "At a charge of −1, its 3 nearest O (at first 2.21 to 2.28 Å away) move about 0.05 Å outwards.", "At a charge of +1 it or the atoms near it can rearrange, but the best such structure that was found misses being stable by 0.73 eV where it comes nearest: one O atom nearby moves 1.4 Å towards the site, and then has 1 O at 1.46 Å, while one other O atom moves 0.9 Å.", "By these energies the crystal can't form from O₂ at 1000 K and 1 bar (−1.10 eV for O), so the growth that needs the least of that gas is taken, whether or not it is the best.", "With the Fermi level less than 0.18 eV below the conduction-band bottom its energy is below zero, so it would form until it had pushed the Fermi level back."], "on_the_method": {"known_error": "This sort of defect wasn't checked systematically, but donors' levels deeper than 0.1 eV were 0.4 eV from measured ones on average, and anion vacancies' 0.6 eV; formation energies were 0.5 eV off for Schottky and Frenkel pairs, nearly all in halides, and a like calculation of neutral oxygen vacancies was 0.8 eV off."}}, "run_times": {"this_property": ["Our DFT code, r²SCAN single point (24 atoms, 24 k-points): 17 s on 4 vCPUs (AMD EPYC).", "Our DFT code, HSE06 single point with band energies (24 atoms, 54 k-points, bands at 4 k-points): 5.7 min on 16 vCPUs (AMD EPYC).", "Our DFT code, r²SCAN single point with band energies (24 atoms, 75 k-points, bands at 4 k-points): 41 s on 4 vCPUs (AMD EPYC).", "Our DFT code, r²SCAN DFPT Γ-point phonons, permittivity and Born charges with their ground state (24 atoms, 72 k-points, further k-points of its own for the field's response): 3.7 min on 16 vCPUs (AMD EPYC).", "pydefect, finite-size charge corrections, 15 runs: 2 to 3 s each on 4 vCPUs (AMD EPYC), summing to 40 s.", "Its runs, timed or not, include those on the perfect crystal, and any on an element, but not those behind its hull of competing phases."]}}